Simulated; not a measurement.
{"formula": "V5Fe6Ni", "space_group": "Immm", "property": "relaxed structure and formation energy", "method": {"name": "r²SCAN", "program": "dft", "known_error": "On magnetic metals in our tests, it missed measured formation enthalpies by 0.08 eV per atom and volumes by 2% on average. Its competing phases and elements may have used any of our builds. Put on one zero, their energies agreed within 0.13 meV per atom in nine of ten, but about one magnetic run in fifty ended in another state."}, "notes": ["A learned potential took the relaxation's first steps, and DFT finished it. No distortion of lower symmetry was looked for, except any that an order of spins or orbitals brings, so the crystal may be unstable against one.", "The hull is built from a list of measured and predicted phases of these elements, in the same method. Most of those were relaxed by a learned potential and then loosely by DFT, which in a few left the potential's cell as it was.", "In our tests the cohesive energies of 22 transition metals missed by 0.4 eV per atom on average, and a compound carries its elements' errors in proportion.", "The states at the Fermi level are averaged over about 0.1 eV.", "A label such as V1 counts that element's sites, in the structure's order.", "The formation energy is relative to bcc V, ferromagnetic bcc Fe and ferromagnetic fcc Ni.", "Our list of phases has no other structure of this formula, so none was compared.", "r²SCAN puts the magnetic metals Cr, Fe and Co too low in energy beside many of their compounds, so one that has been made can seem unstable, most of all where that element is among its competing phases. In our tests, the formation energies of CoSb, Co₂P, Zr₂Co, HfCo₂, FeGe, FeSi and Cr₃Si lay about 0.1 to 0.2 eV per atom above measured ones, but those of Pt's alloys with Cr or Fe (CrPt₃, FePt, FePt₃ and Fe₃Pt) lay about as far below.", "r²SCAN can give a metal moments that are too large, or that the real one lacks, and can choose the wrong order."], "values": {"formation_energy_eV_per_atom": -0.04, "energy_above_hull_meV_per_atom": 100, "cohesive_energy_eV_per_atom": 4.71, "band_gap_eV": 0.0, "states_at_fermi_level_per_eV_per_atom": 0.9, "unenhanced_sommerfeld_coefficient_mJ_per_K2_per_mol_of_atoms": 2.12, "density_g_per_cm3": 7.22, "volume_Å3_per_atom": 12.43, "magnetic_order": "ferrimagnetic", "kind_of_order_is_decided_in_this_method": true, "net_moment_μB_per_formula_unit": 6.74, "dimensions_of_bonding": 3, "is_polar": false, "nearest_neighbours_Å": {"V–Fe": 2.48, "Fe–Ni": 2.55}, "neighbours": {"V1": "8 Fe (4 at 2.50 and 4 at 2.54 Å), 2 Ni at 2.93 Å and 4 V at 2.93 Å", "V2": "8 Fe (2 at 2.48, 4 at 2.53 and 2 at 2.59 Å), 2 Ni at 2.85 Å and 4 V (2 at 2.93 and 2 at 2.96 Å)", "V3": "8 Fe (2 at 2.50, 4 at 2.52 and 2 at 2.53 Å) and 6 V (4 at 2.93 and 2 at 2.96 Å)", "Fe1": "6 V (2 at 2.48, 2 at 2.50 and 2 at 2.53 Å), 2 Ni at 2.55 Å and 6 Fe (1 at 2.85, 4 at 2.93 and 1 at 3.00 Å)", "Fe2": "7 V at 2.50 to 2.59 Å, 1 Ni at 2.55 Å and 6 Fe at 2.89 to 2.95 Å", "Ni": "8 Fe at 2.55 Å and 6 V (4 at 2.85 and 2 at 2.93 Å)"}, "lowest_mixture_of_other_formulas": [{"formula": "VFe2", "space_group": "I4/mmm", "share_of_atoms": 0.75, "formation_energy_eV_per_atom": -0.127, "structure_is_by_analogy": true}, {"formula": "V3Ni2", "space_group": "P2/m", "share_of_atoms": 0.139, "formation_energy_eV_per_atom": -0.192, "structure_is_from": "the Materials Project"}, {"formula": "V3Ni", "space_group": "Pm-3n", "share_of_atoms": 0.111, "formation_energy_eV_per_atom": -0.17, "structure_is_from": "the Materials Project"}], "energy_above_that_mixture_meV_per_atom": 100}, "structure": {"cell": {"a": 4.112, "b": 5.852, "c": 12.392}, "sites": [["V", "2a", 0, 0, 0], ["V", "4i", 0, 0, 0.3408], ["V", "4j", 0.5, 0, 0.1686], ["Fe", "4h", 0, 0.2565, 0.5], ["Fe", "8l", 0, 0.2479, 0.1681], ["Ni", "2d", 0.5, 0, 0.5]], "relaxed_in": "r²SCAN", "before_relaxation": {"source": "a calculated one from the Alexandria database", "space_group": "Immm", "cell": {"a": 3.951, "b": 5.98, "c": 11.766}, "sites": [["V", "2a", 0, 0, 0], ["V", "4i", 0, 0, 0.3527], ["V", "4j", 0.5, 0, 0.1761], ["Fe", "4h", 0, 0.2751, 0.5], ["Fe", "8l", 0, 0.2355, 0.1695], ["Ni", "2d", 0.5, 0, 0.5]]}}, "run_times": {"relaxation_and_ground_state": ["The learned potential PET-OMat, first guess at the structure, which DFT may not use (12 atoms): 10 s on 4 vCPUs (AMD EPYC).", "r²SCAN single point (12 atoms, 64 k-points, spin-polarised): 45 s on 4 vCPUs (AMD EPYC).", "r²SCAN single point (12 atoms, 320 k-points, spin-polarised, light settings): 38 s on 16 vCPUs (AMD EPYC).", "r²SCAN relaxation, 3 runs (spin-polarised): from 17 s (12 atoms, 243 k-points, 3 steps) to 42 s (24 atoms, 140 k-points, 7 steps) on 16 vCPUs (AMD EPYC), summing to 83 s.", "r²SCAN single point (12 atoms, 320 k-points, light settings): 17 s on 4 vCPUs (AMD EPYC).", "r²SCAN single point, 74 runs (spin-polarised): from 10 s (12 atoms, 320 k-points, light settings) to 68 s (24 atoms, 324 k-points) on 16 vCPUs (AMD EPYC), summing to 27 min.", "r²SCAN single point with band energies (12 atoms, 576 k-points, bands at 249 k-points, spin-polarised): 47 s on 16 vCPUs (AMD EPYC).", "Together these used 8.0 vCPU-hours."]}}